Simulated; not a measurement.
{"formula": "FeRh4In3", "space_group": "P4/mmm", "property": "relaxed structure and formation energy", "method": {"name": "r²SCAN", "program": "dft", "known_error": "On magnetic metals in our tests, it missed measured formation enthalpies by 0.08 eV per atom and volumes by 2% on average. Its competing phases and elements may have used any of our builds. Put on one zero, their energies agreed within 0.13 meV per atom in nine of ten, but about one magnetic run in fifty ended in another state."}, "notes": ["A learned potential took the relaxation's first steps, and DFT finished it. No distortion of lower symmetry was looked for, except any that an order of spins or orbitals brings, so the crystal may be unstable against one.", "The hull is built from a list of measured and predicted phases of these elements, in the same method. Most of those were relaxed by a learned potential and then loosely by DFT, which in a few left the potential's cell as it was.", "In our tests the cohesive energies of 22 transition metals missed by 0.4 eV per atom on average, and a compound carries its elements' errors in proportion.", "The states at the Fermi level are averaged over about 0.1 eV.", "A label such as Rh1 counts that element's sites, in the structure's order.", "Our list of phases has no other structure of this formula, so none was compared.", "r²SCAN puts the magnetic metals Cr, Fe and Co too low in energy beside many of their compounds, so one that has been made can seem unstable, most of all where that element is among its competing phases. In our tests, the formation energies of CoSb, Co₂P, Zr₂Co, HfCo₂, FeGe, FeSi and Cr₃Si lay about 0.1 to 0.2 eV per atom above measured ones, but those of Pt's alloys with Cr or Fe (CrPt₃, FePt, FePt₃ and Fe₃Pt) lay about as far below.", "r²SCAN can give a metal moments that are too large, or that the real one lacks, and can choose the wrong order."], "caution": "Some of these results are doubtful; see the notes after them.", "structure": {"cell": {"a": 3.097, "c": 13.084}, "sites": [["Fe", "1a", 0, 0, 0], ["Rh", "2h", 0.5, 0.5, 0.1086], ["Rh", "2h", 0.5, 0.5, 0.3694], ["In", "1b", 0, 0, 0.5], ["In", "2g", 0, 0, 0.2405]], "relaxed_in": "r²SCAN", "before_relaxation": {"source": "a calculated one from the Alexandria database", "space_group": "P4/mmm", "cell": {"a": 3.134, "c": 13.14}, "sites": [["Fe", "1a", 0, 0, 0], ["Rh", "2h", 0.5, 0.5, 0.1082], ["Rh", "2h", 0.5, 0.5, 0.3692], ["In", "1b", 0, 0, 0.5], ["In", "2g", 0, 0, 0.2395]]}}, "values": {"formation_energy_eV_per_atom": -0.438, "energy_above_hull_meV_per_atom": 7, "cohesive_energy_eV_per_atom": 4.64, "band_gap_eV": 0.0, "states_at_fermi_level_per_eV_per_atom": 0.32, "unenhanced_sommerfeld_coefficient_mJ_per_K2_per_mol_of_atoms": 0.75, "density_g_per_cm3": 10.74, "volume_Å3_per_atom": 15.69, "magnetic_order": "antiferromagnetic", "kind_of_order_is_decided_in_this_method": false, "net_moment_μB_per_formula_unit": 0.0, "dimensions_of_bonding": 3, "is_polar": false, "nearest_neighbours_Å": {"Fe–Rh": 2.61, "Rh–In": 2.76}, "neighbours": {"Fe": "8 Rh at 2.61 Å, 4 Fe at 3.10 Å and 2 In at 3.15 Å", "Rh1": "4 Fe at 2.61 Å, 4 In at 2.79 Å and 5 Rh (1 at 2.84 and 4 at 3.10 Å)", "Rh2": "8 In (4 at 2.76 and 4 at 2.78 Å) and 4 Rh at 3.10 Å", "In1": "8 Rh at 2.78 Å and 4 In at 3.10 Å", "In2": "8 Rh (4 at 2.76 and 4 at 2.79 Å), 4 In at 3.10 Å and 1 Fe at 3.15 Å"}, "lowest_mixture_of_other_formulas": [{"formula": "RhIn", "space_group": "Pm-3m", "share_of_atoms": 0.75, "formation_energy_eV_per_atom": -0.515, "structure_is_from": "the Materials Project"}, {"formula": "FeRh", "space_group": "Pm-3m", "share_of_atoms": 0.25, "formation_energy_eV_per_atom": -0.235, "structure_is_from": "the Materials Project"}], "energy_above_that_mixture_meV_per_atom": 7}, "notes_on_the_results": {"notes": ["The formation energy is relative to ferromagnetic bcc Fe, fcc Rh and tetragonal In.", "The magnetic order is undecided, since the lowest states are too close to rank with confidence."]}, "run_times": {"relaxation_and_ground_state": ["The learned potential PET-OMat, first guess at the structure, which DFT may not use (8 atoms): 9 s on 4 vCPUs (AMD EPYC).", "r²SCAN single point, 10 runs: from 8 s (8 atoms, 324 k-points, light settings) to 28 s (16 atoms, 162 k-points, spin-polarised, light settings) on 4 vCPUs (AMD EPYC), summing to 2.7 min.", "r²SCAN single point, 8 runs (spin-polarised): from 8 s (16 atoms, 200 k-points, light settings) to 59 s (32 atoms, 128 k-points, light settings) on 16 vCPUs (AMD EPYC), summing to 3.4 min.", "r²SCAN relaxation, 2 runs (spin-polarised): 18 s (8 atoms, 288 k-points, 6 steps) and 22 s (16 atoms, 338 k-points, 4 steps) on 16 vCPUs (AMD EPYC).", "r²SCAN single point with band energies (16 atoms, 338 k-points, bands at 120 k-points, spin-polarised): 35 s on 16 vCPUs (AMD EPYC).", "Together these used 86 vCPU-minutes."]}}